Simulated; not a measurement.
{"formula": "NaMn2VF8", "space_group": "Cmmm", "property": "effective masses", "method": {"name": "r²SCAN+U without spin–orbit coupling or phonons, as the bare bands' conductivity masses, averaged over each edge's carriers at 300 K", "program": "The DFT code and BoltzTraP2 26.3.1"}, "notes": ["A carrier's mass is the harmonic mean over directions.", "The distance to the next band is the least at one k-point, among the states within 0.1 eV of the edge.", "The moments are held in their order, which a real crystal may have lost at 300 K. Another order, even of nearly the same energy, can halve or double a heavy mass.", "Values are capped at 50 mₑ. A heavier mass is only rough, and the interpolation's noise can make it far too light.", "These masses can depend strongly on the U, and with the same U two codes differed by a quarter in one of our tests. Real carriers in such a crystal may hop as small polarons, which are left out.", "The remaining notes are on the crystal's structure and ground state.", "In our tests on five chlorides and bromides, the gap in r²SCAN with a U was up to 1.5 eV too narrow. We have tested no fluoride, whose gap may be several eV too narrow.", "r²SCAN+U can choose the wrong magnetic order, or give one to a crystal that really has none."], "caution": "Some of these results are doubtful; see the notes after them.", "structure": {"cell": {"a": 6.868, "b": 6.886, "c": 6.575}, "sites": [["Na", "2a", 0, 0, 0], ["Mn", "4l", 0, 0.5, 0.248], ["V", "2d", 0, 0, 0.5], ["F", "4i", 0, 0.3134, 0], ["F", "4j", 0, 0.2942, 0.5], ["F", "8o", 0.1927, 0, 0.2881]], "relaxed_in": "r²SCAN+U (U = 1.7 eV on Mn and 1 eV on V)", "starting_structure": "a calculated one from the Alexandria database"}, "values": {"electron_mass_mₑ": "over 50", "electron_masses_by_direction_mₑ": {"along c": "over 50", "along a": "over 50", "along b": "over 50"}, "electron_density_of_states_mass_mₑ": 28, "effective_density_of_conduction_states_at_300_K_per_cm3": 3.7e+21, "distance_to_the_next_conduction_band_of_its_spin_eV": 1.24, "hole_mass_mₑ": "over 50", "hole_masses_by_direction_mₑ": {"along a": 35, "along c": "over 50", "along b": "over 50"}, "hole_density_of_states_mass_mₑ": 34, "effective_density_of_valence_states_at_300_K_per_cm3": 5e+21, "distance_to_the_next_valence_band_of_its_spin_eV": 0.0}, "ground_state": {"method": "r²SCAN+U", "program": "dft", "energy_above_hull_meV_per_atom": 11, "magnetic_order": "antiferromagnetic"}, "notes_on_the_results": {"notes": ["Electrons: 59 mₑ along c, 200 along a and 1300 along b, with a harmonic mean of 130. Their density-of-states mass, with all bands and valleys, is 27.8 mₑ. At the edge's own wavevector, the next band of its spin lies 1.29 eV higher. Among the states within 0.1 eV of the edge, that vertical distance falls to about 1.24 eV.", "Holes: 35.3 mₑ along a, 50 along c and 220 along b, with a harmonic mean of 57. Their density-of-states mass, with all bands and valleys, is 34.2 mₑ. At the edge's own wavevector, the next band of its spin lies 0.03 eV lower. Among the states within 0.1 eV of the edge, that vertical distance falls to zero.", "The gap of these bands, 1.89 eV, is well under HSE06's, 3.40, but HSE06 can overstate the gaps of such compounds, so either may be the nearer.", "The magnetic cell is twice as large as the crystal's primitive cell. That folds the bands, so the next band can be the same one, brought from another wavevector."], "on_the_method": {"known_error": "We have no test on magnets or on bands as narrow as its electrons' and holes', whose masses depend strongly on the functional and the U, and whose real carriers often hop as small polarons."}}, "run_times": {"this_property": ["r²SCAN+U single point with band energies, 6 runs (24 atoms, 128 k-points, spin-polarised): from 6 s (bands at 1 k-point) to 84 s (bands at 320 k-points) on 16 vCPUs, summing to 3.4 min.", "BoltzTraP2, band interpolation and Boltzmann transport (24 atoms, 10 bands, 212 irreducible k-points): 6 s on 4 vCPUs (AMD EPYC).", "Together these used 55 vCPU-minutes."]}}